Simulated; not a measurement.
{"formula": "Ta4Nb5Pt2", "space_group": "C2/m", "property": "plasma frequency and Fermi velocity", "method": {"name": "r²SCAN", "program": "The DFT code and BoltzTraP2 26.3.1", "known_error": "In our tests on 28 metals, its plasma frequencies missed the measured ones by 13% in the median and were mostly too high, most of all in the magnets Fe and FeSn, at 1.7 and 2.6 times the measured."}, "notes": ["BoltzTraP2 interpolated the bands from 7192 irreducible k-points. The sums over the Fermi surface are at 300 K, without spin–orbit coupling. The plasma frequency is Drude's, unscreened. All electrons are taken to have one mean free path λ, which isn't calculated. Correlations that make electrons heavier are left out."], "structure": {"cell": {"a": 16.879, "b": 3.304, "c": 7.155, "beta": 106.44}, "sites": [["Ta", "4i", 0.1817, 0, 0.8985], ["Ta", "4i", 0.4582, 0, 0.291], ["Nb", "2a", 0, 0, 0], ["Nb", "4i", 0.2704, 0, 0.364], ["Nb", "4i", 0.3664, 0, 0.8343], ["Pt", "4i", 0.0996, 0, 0.4467]], "relaxed_in": "r²SCAN", "starting_structure": "a calculated one from the Alexandria database"}, "values": {"plasma_frequency_eV": 3.79, "rms_fermi_velocity_1e5_m_per_s": 3.79, "resistivity_times_mean_free_path_1e-16_ohm_m2": 14.1, "lowest_plasma_frequency_eV": 3.13, "highest_plasma_frequency_eV": 4.19, "resistivity_times_mean_free_path_along_best_axis_1e-16_ohm_m2": 11.4, "resistivity_times_mean_free_path_along_worst_axis_1e-16_ohm_m2": 18.9}, "ground_state": {"method": "r²SCAN", "program": "dft", "energy_above_hull_meV_per_atom": 77, "magnetic_order": "none"}, "notes_on_the_results": {"notes": ["The plasma frequency is 4.19 eV along b, 3.98 at 3° from c and 3.13 at 3° from the normal to the bc plane, with a root mean square of 3.79. On their own k-mesh, these sums have 0.67 states per eV and atom at the Fermi level.", "The resistivity times λ is 11.4 × 10⁻¹⁶ Ω m² along b, 13.8 at 2° from c and 18.9 at 2° from the normal to the bc plane, with a harmonic mean of 14.1."]}, "run_times": {"this_property": ["r²SCAN single point with band energies, 15 runs (11 atoms, 240 k-points): from 8 s (bands at 128 k-points) to 37 s (bands at 1,199 k-points) on 16 vCPUs (AMD EPYC), summing to 5.9 min.", "BoltzTraP2, band interpolation and Boltzmann transport, 4 runs (11 atoms, 10 bands): from 3 s (128 irreducible k-points) to 27 s (2,360 irreducible k-points) on 4 vCPUs (Intel Xeon), summing to 40 s.", "BoltzTraP2, band interpolation and Boltzmann transport (11 atoms, 10 bands, 7,192 irreducible k-points): 2.0 min on 32 vCPUs (Intel Xeon).", "Together these used 2.7 vCPU-hours."]}}